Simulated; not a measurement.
{"formula": "UC10O2N2H10Cl4", "space_group": "P-1", "property": "band gap", "method": {"name": "HSE06, without phonons or spin–orbit coupling, but for the values that name the coupling", "program": "dft", "known_error": ""}, "notes": ["The change that spin–orbit coupling makes to the gap is from HSE06 made self-consistent with it.", "Coordinates of k are in the reciprocal axes of the conventional cell."], "structure": {"cell": {"a": 5.438, "b": 8.581, "c": 8.739, "alpha": 71.08, "beta": 70.86, "gamma": 86.39}, "sites": [["N", "2i", 0.3823, 0.2839, 0.2535], ["H", "2i", 0.1456, 0.4682, 0.172], ["H", "2i", 0.2148, 0.6299, 0.3436], ["H", "2i", 0.2945, 0.7555, 0.4755], ["H", "2i", 0.3543, 0.2227, 0.177], ["H", "2i", 0.3801, 0.896, 0.6596], ["U", "1a", 0, 0, 0], ["C", "2i", 0.265, 0.4261, 0.2539], ["C", "2i", 0.3063, 0.5131, 0.3515], ["C", "2i", 0.418, 0.6981, 0.5513], ["C", "2i", 0.4711, 0.4531, 0.4499], ["C", "2i", 0.4647, 0.7805, 0.6512], ["O", "2i", 0.3265, 0.9437, 0.9228], ["Cl", "2i", 0.0221, 0.926, 0.3171], ["Cl", "2i", 0.1528, 0.3086, 0.9464]], "relaxed_in": "r²SCAN+rVV10", "starting_structure": "a measured one from the Crystallography Open Database"}, "values": {"band_gap_eV": 3.5, "gap_type": "indirect", "valence_top_at": "zone-boundary point k = (0.5, 0.5, 0.5)", "conduction_bottom_at": "zone-boundary point k = (0.5, −0.5, 0)", "least_direct_gap_eV": 3.55, "least_direct_gap_at": "zone-boundary point k = (0.5, 0.5, 0.5)", "band_gap_with_spin_orbit_eV": 3.45, "least_direct_gap_with_spin_orbit_eV": 3.5}, "ground_state": {"method": "r²SCAN+rVV10", "program": "dft", "energy_above_hull_meV_per_atom": 181, "band_gap_eV": 2.48, "band_gap_with_spin_orbit_eV": 2.34, "magnetic_order": "none"}, "notes_on_the_results": {"notes": ["A uranyl group also absorbs light from about 2.5 eV (Skrodzki et al., 2018, Sci. Rep. 8, 11629), by an excitation within the group, which a band gap leaves out."]}, "run_times": {"this_property": ["HSE06 single point with band energies (29 atoms, 40 k-points, bands at 5 k-points): 2.8 min on 32 vCPUs (Intel Xeon).", "HSE06 single point with band energies (29 atoms, 12 k-points, bands at 2 k-points): 64 s on 16 vCPUs (AMD EPYC).", "HSE06+SOC single point with band energies (29 atoms, 12 k-points, bands at 2 k-points): 8.0 min on 16 vCPUs (AMD EPYC).", "Together these used 3.9 vCPU-hours."]}}